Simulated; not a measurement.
{"material": "amorphous Ge₁₂Se₅₄S₃₄", "family": "selector and phase-change alloys", "design": {"base": "Se", "second": "S", "second_percent": 34, "third": "Ge", "third_percent": 12, "fourth": null, "fourth_percent": 0}, "nominal_atomic_percent": {"Ge": 12.0, "S": 34.0, "Se": 54.0}, "method": "One cell of this glass, which learned potentials quenched from the melt and DFT then relaxed. One cell's values scatter about the glass's. The melts were cooled under a load, which was chosen to bring six trial glasses near their measured densities. So fast a quench leaves more disorder than a real glass has, and the composition may really crystallise or unmix. VASP then calculated the cells in r²SCAN+rVV10 at one k-point, without spin. A cell counts as relaxed if no force is over 0.15 eV/Å. A learned potential proposes how the ions follow a strain or a field, and directions in which it slides are pinned. That can leave one cell's modulus a fifth too high. The moduli are Voigt's averages, an upper bound. Neighbours are counted within 0.4 Å of the sum of their covalent radii but not across four-membered rings, and their means are over the atoms. The mean bond length averages each kind of bond's median. The formation energy is from the elements' crystals and molecules, whose runs had their own cutoff and k-meshes, with no correction. The electrons' responses are plain r²SCAN's. The spectrum is of independent electrons on a finer mesh, with the empty bands raised by HSE06's shift. Tauc's line is fitted where α is 100,000 to 400,000 per cm. The index is at 1550 nm, from that spectrum alone. The index leaves out the defects' absorption, below the Tauc gap or under 0.25 eV in r²SCAN. A nearly gapless cell's index can be a fifth from the others'.", "check_against_measurements": {"summary": "Against measurements on chalcogenide films and glasses, this method's mean error, and its root-mean-square error in a change, were: density 3% low and 4% (32 cases, and 1 with no value); Young's modulus 14% low and 20% (32 cases); index 7% high and 11% (18 cases); dielectric constant κ 4% high and 24% (8 cases, and 2 with no value); Tauc gap 22% low and 29% (27 cases). Over amorphous materials of all sorts, they were 1% high and 2% for 50 bond lengths, and 1% high and 13% for 53 coordination numbers. Between like materials the Tauc gap did no better than predicting no change. There were too few cases to judge dielectric constant κ. No formation energy or thermal conductivity was compared.", "properties": {"density": {"bar": "met", "least_change_taken_as_resolved": "10%"}, "Young's modulus": {"bar": "missed, with an error in a change of 20%, against a bar of 13% and 44% for predicting no change", "least_change_taken_as_resolved": "22%"}, "refractive index": {"bar": "missed, with an error in a change of 11%, against a bar of 3.5% and 22% for predicting no change", "least_change_taken_as_resolved": "13%"}, "mean bond length": {"bar": "missed, with an error in a change of 2.7% among films, against a bar of 2% and 22% for predicting no change", "least_change_taken_as_resolved": "4%"}, "mean coordination number": {"bar": "missed, with an error in a change of 13% (15% among films), against a bar of 10% and 69% for predicting no change", "least_change_taken_as_resolved": "17%"}}, "failed": {"Tauc gap, between like materials": "an error in a change of 29%, against a bar of 9% and 24% for predicting no change"}}, "atoms_in_the_cell": {"Ge": 12, "S": 34, "Se": 54}, "density_g_per_cm3": 3.484, "youngs_modulus_gpa": 10.054, "mean_coordination": 2.24, "mean_bond_length_angstrom": 2.281, "formation_energy_ev_per_atom": -0.031, "bulk_modulus_gpa": 9.819, "shear_modulus_gpa": 3.782, "failures": [], "structure_from_the_learned_potential": {"cubic_cell_side_angstrom": 14.416, "positions_angstrom": {"Ge": [[4.239, 8.274, 5.797], [7.085, 7.67, 5.422], [10.671, 12.495, 3.113], [8.252, 11.89, 12.138], [6.51, 0.35, 13.64], [11.337, 1.387, 3.563], [11.191, 2.987, 9.478], [5.819, 14.291, 5.431], [3.87, 2.727, 13.068], [8.19, 0.677, 2.498], [5.369, 11.255, 13.93], [12.54, 3.169, 12.533]], "S": [[9.587, 13.668, 1.503], [2.994, 13.817, 3.564], [0.83, 10.789, 2.89], [5.136, 13.349, 0.275], [8.505, 7.13, 2.307], [3.589, 9.825, 7.25], [13.184, 3.403, 10.411], [6.561, 10.09, 1.01], [6.183, 11.11, 11.875], [10.578, 4.521, 7.98], [5.733, 9.099, 4.35], [9.931, 9.211, 4.715], [1.966, 1.067, 4.12], [0.724, 9.353, 11.248], [14.127, 12.373, 2.221], [12.456, 8.019, 2.607], [8.223, 14.098, 12.373], [9.398, 11.014, 13.823], [9.276, 2.251, 3.638], [5.497, 1.574, 12.063], [6.716, 13.737, 3.461], [5.561, 6.727, 6.749], [4.37, 4.588, 1.58], [3.245, 10.59, 13.755], [2.001, 7.645, 0.68], [8.561, 7.894, 9.889], [11.841, 5.156, 13.345], [10.986, 10.171, 10.755], [14.345, 2.414, 13.635], [12.04, 7.82, 7.868], [0.433, 0.826, 7.168], [11.602, 8.027, 0.746], [11.277, 13.882, 4.753], [12.282, 11.586, 1.784]], "Se": [[2.461, 5.195, 4.831], [8.332, 5.074, 13.566], [9.01, 10.816, 3.504], [4.166, 5.432, 9.351], [2.388, 5.232, 10.854], [12.66, 3.043, 4.696], [12.53, 14.08, 9.599], [4.958, 2.056, 5.868], [0.049, 0.409, 5.009], [2.424, 3.565, 1.683], [6.06, 5.508, 10.736], [10.968, 0.881, 8.367], [13.988, 4.873, 7.281], [2.875, 13.886, 11.757], [10.264, 4.497, 0.31], [9.34, 11.4, 10.06], [13.644, 6.675, 8.83], [3.174, 14.318, 9.47], [1.967, 8.558, 8.122], [4.654, 12.629, 8.871], [0.67, 13.059, 11.916], [8.495, 4.818, 8.811], [6.997, 3.117, 6.097], [3.075, 1.577, 0.594], [6.745, 13.737, 8.978], [9.527, 3.021, 11.216], [3.534, 8.368, 13.709], [13.207, 8.692, 13.794], [11.452, 5.006, 4.206], [12.205, 0.91, 1.407], [6.599, 7.829, 10.881], [7.549, 13.429, 6.801], [13.731, 2.77, 1.287], [8.02, 5.912, 4.101], [13.294, 6.056, 3.027], [2.301, 2.912, 11.268], [0.877, 10.795, 5.084], [10.173, 8.119, 11.363], [8.78, 8.936, 6.57], [7.111, 6.503, 0.757], [0.509, 11.352, 10.316], [8.153, 9.215, 14.158], [14.038, 13.352, 7.963], [2.216, 7.506, 4.753], [1.861, 4.566, 7.023], [12.946, 10.22, 5.268], [0.302, 6.88, 13.915], [10.814, 1.567, 12.571], [7.502, 2.756, 8.399], [7.242, 1.971, 0.77], [12.539, 9.955, 7.527], [2.588, 8.512, 10.409], [4.484, 4.971, 13.815], [3.844, 12.938, 5.422]]}}, "structure_relaxed_by_dft": {"cubic_cell_side_angstrom": 14.37, "positions_angstrom": {"Ge": [[4.135, 8.703, 5.865], [6.967, 7.971, 5.601], [10.739, 12.464, 3.072], [8.297, 11.733, 11.99], [6.414, 0.134, 13.569], [11.132, 1.43, 3.549], [10.993, 2.939, 9.365], [5.975, 14.182, 5.446], [3.8, 2.573, 13.046], [8.07, 0.49, 2.517], [5.415, 10.976, 13.842], [12.248, 3.372, 12.466]], "S": [[9.57, 13.571, 1.473], [3.128, 13.454, 3.722], [0.838, 10.83, 2.854], [5.035, 13.064, 0.195], [8.464, 7.282, 2.534], [3.279, 10.118, 7.382], [12.965, 3.373, 10.342], [6.711, 9.961, 0.992], [6.265, 10.828, 11.796], [10.584, 4.367, 7.664], [5.718, 9.441, 4.452], [9.984, 9.193, 4.848], [2.219, 0.882, 3.972], [0.686, 9.178, 11.242], [14.156, 12.41, 2.082], [12.426, 8.131, 2.741], [8.166, 13.944, 12.296], [9.537, 10.947, 13.659], [8.993, 2.054, 3.815], [5.433, 1.409, 12.018], [6.692, 13.411, 3.469], [5.383, 7.203, 6.98], [4.311, 4.419, 1.642], [3.313, 10.243, 13.685], [2.076, 7.365, 0.776], [7.656, 8.164, 9.78], [11.636, 5.433, 13.122], [10.747, 9.788, 10.603], [14.046, 2.595, 13.574], [12.284, 7.578, 7.671], [0.657, 0.87, 7.058], [11.696, 8.181, 0.828], [11.393, 13.845, 4.69], [12.318, 11.6, 1.683]], "Se": [[2.675, 5.613, 4.494], [8.343, 4.591, 0.186], [9.141, 10.733, 3.488], [4.139, 5.265, 9.414], [2.305, 5.087, 10.855], [12.441, 3.094, 4.68], [12.693, 14.104, 9.514], [4.883, 1.913, 5.798], [0.237, 0.619, 4.887], [2.302, 3.549, 1.617], [5.987, 5.277, 10.874], [10.855, 0.742, 8.438], [0.008, 4.669, 7.101], [2.975, 13.659, 11.591], [10.576, 4.869, 0.642], [9.43, 11.345, 9.887], [13.906, 6.416, 8.624], [3.324, 14.101, 9.288], [1.968, 8.442, 8.12], [5.012, 12.566, 8.847], [0.747, 12.919, 11.761], [8.577, 5.023, 8.359], [6.551, 3.496, 5.937], [2.88, 1.486, 0.589], [7.008, 13.883, 8.949], [9.257, 3.238, 10.977], [3.608, 8.013, 13.709], [13.394, 8.74, 13.914], [11.217, 5.057, 4.231], [11.886, 1.13, 1.322], [6.313, 7.522, 11.468], [7.805, 13.506, 6.775], [13.479, 2.956, 1.295], [7.842, 6.148, 4.338], [13.147, 6.131, 3.207], [2.239, 2.769, 11.239], [0.846, 11.035, 5.035], [9.717, 7.741, 10.196], [8.76, 9.148, 6.682], [7.176, 6.599, 0.912], [0.367, 11.139, 10.294], [8.365, 9.131, 14.143], [14.087, 13.364, 7.816], [2.166, 7.889, 4.747], [2.297, 4.693, 6.624], [12.918, 10.358, 5.344], [0.324, 6.758, 13.968], [10.406, 1.896, 12.561], [7.316, 3.076, 8.177], [7.022, 1.734, 0.812], [12.65, 9.755, 7.573], [2.573, 8.36, 10.391], [4.679, 4.717, 13.826], [3.968, 12.88, 5.709]]}}, "run_times": ["melt and quench on a learned NEP in LAMMPS, and an anneal on PET-MAD-S 1.6, 6 runs (100 atoms): 804 to 1,977 s each on 4 vCPUs (AMD EPYC, Intel Xeon).", "r²SCAN+rVV10 relaxation in VASP, 6 runs (100 atoms): 494 to 1,966 s each on 16 vCPUs (AMD EPYC).", "r²SCAN response to a field in VASP, 4 runs (100 atoms): 2,122 to 2,776 s each on 16 vCPUs (AMD EPYC).", "r²SCAN+rVV10 force constants in VASP, 4 runs (100 atoms): 624 to 1,417 s each on 16 vCPUs (AMD EPYC).", "r²SCAN+rVV10 elastic constants in VASP, 6 runs (100 atoms): 657 to 1,841 s each on 16 vCPUs (AMD EPYC, Intel Xeon).", "HSE06 levels in VASP, 4 runs (100 atoms): 170 to 257 s each on 16 vCPUs (AMD EPYC).", "r²SCAN optical spectrum in VASP, 4 runs (100 atoms): 468 to 1,363 s each on 16 vCPUs (AMD EPYC, Intel Xeon)."]}